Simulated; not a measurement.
{"formula": "ZrAlB4", "space_group": "P6/mmm", "property": "relaxed structure and formation energy", "method": {"name": "r²SCAN", "program": "dft", "known_error": "On alloys and other crystals with few anions or none in our tests, it missed measured formation enthalpies by 0.05 eV per atom and volumes by 1.5% on average. Its competing phases and elements may have used any of our builds. Put on one zero, their energies agreed within 0.13 meV per atom in nine of ten, but about one magnetic run in fifty ended in another state."}, "notes": ["A learned potential took the relaxation's first steps, and DFT finished it. No distortion of lower symmetry was looked for, except any that an order of spins or orbitals brings, so the crystal may be unstable against one.", "The hull is built from a list of measured and predicted phases of these elements, in the same method. Most of those were relaxed by a learned potential and then loosely by DFT, which in a few left the potential's cell as it was.", "In our tests the cohesive energies of 22 transition metals missed by 0.4 eV per atom on average, and a compound carries its elements' errors in proportion.", "The states at the Fermi level are averaged over about 0.1 eV.", "The formation energy is relative to ω-Zr (lower in r²SCAN than its usual form), fcc Al and α-rhombohedral B.", "Our list of phases has no other structure of this formula, so none was compared."], "values": {"formation_energy_eV_per_atom": -0.481, "energy_above_hull_meV_per_atom": 82, "cohesive_energy_eV_per_atom": 6.16, "band_gap_eV": 0.0, "states_at_fermi_level_per_eV_per_atom": 0.19, "unenhanced_sommerfeld_coefficient_mJ_per_K2_per_mol_of_atoms": 0.44, "density_g_per_cm3": 4.76, "volume_Å3_per_atom": 9.38, "magnetic_order": "none", "dimensions_of_bonding": 3, "is_polar": false, "nearest_neighbours_Å": {"B–B": 1.76, "Al–B": 2.39, "Zr–B": 2.57}, "neighbours": {"Zr": "12 B at 2.57 Å and 6 Zr at 3.05 Å", "Al": "12 B at 2.39 Å", "B": "3 B at 1.76 Å, 3 Al at 2.39 Å and 3 Zr at 2.57 Å"}, "shortest_distances_of_other_pairs_Å": {"Al–Al": 3.05, "Zr–Al": 3.49}, "lowest_mixture_of_other_formulas": [{"formula": "ZrB2", "space_group": "P6/mmm", "share_of_atoms": 0.5, "formation_energy_eV_per_atom": -1.063, "structure_is_from": "the Materials Project"}, {"formula": "Al23B50", "space_group": "P-1", "share_of_atoms": 0.487, "formation_energy_eV_per_atom": -0.065, "structure_is_from": "the Materials Project"}, {"formula": "Al", "share_of_atoms": 0.013}], "energy_above_that_mixture_meV_per_atom": 82}, "structure": {"cell": {"a": 3.053, "c": 6.971}, "sites": [["Zr", "1a", 0, 0, 0], ["Al", "1b", 0, 0, 0.5], ["B", "4h", "1/3", "2/3", 0.2692]], "relaxed_in": "r²SCAN", "before_relaxation": {"source": "a calculated one from the Open Quantum Materials Database", "space_group": "P6/mmm", "cell": {"a": 3.061, "c": 6.985}, "sites": [["Zr", "1a", 0, 0, 0], ["Al", "1b", 0, 0, 0.5], ["B", "4h", "1/3", "2/3", 0.269]]}}, "notes_on_the_results": {"notes": ["No moments survive from a start with parallel spins."]}, "run_times": {"relaxation_and_ground_state": ["The learned potential PET-MAD, first guess at the structure, which DFT may not use (6 atoms): 15 s on 4 vCPUs (AMD EPYC).", "r²SCAN single point, 4 runs (6 atoms): from 4 s (720 k-points, light settings) to 7 s (720 k-points, spin-polarised, light settings) on 4 vCPUs (AMD EPYC), summing to 25 s.", "r²SCAN relaxation, 2 runs (6 atoms): 9 s (864 k-points, 9 steps) and 9 s (1,792 k-points, 4 steps) on 4 vCPUs (AMD EPYC).", "r²SCAN single point with band energies (6 atoms, 1,014 k-points, bands at 300 k-points): 8 s on 4 vCPUs (AMD EPYC).", "Together these used 4.4 vCPU-minutes."]}}